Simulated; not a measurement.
{"formula": "YPd2Sn", "space_group": "Fm-3m", "property": "optical response and colour of a metal", "method": {"name": "r²SCAN", "program": "dft", "known_error": "In our tests on 21 metals, its reflectance near 633 nm missed the measured one by 4 percentage points in the median, but by 19 to 28 in copper, TiN and AuAl₂, and in an earlier test by 38 in VN."}, "notes": ["The spectrum is that of independent particles, without local fields or spin–orbit coupling. The free electrons' damping isn't calculated, but taken as 0.1 eV. The transitions between bands are smeared by 0.1 eV, and their lifetimes, which would smooth peaks and dips, are left out.", "A reflectance is a flat surface's at normal incidence, and the colour is that of its mirror reflection in daylight. They and ε are means over polarisations. The film is free-standing and has that mean ε, and the sunlight is AM1.5G. The sphere is far smaller than the wavelength, and a value for a range is a mean over photon energy. The dip is the lowest clear local minimum from 390 to 750 nm, and its place is only rough.", "The lowest plasmon is taken as the first energy at which ε₁ rises through zero with an ε₂ under 2, or under 5 if that zero is sharp. The strongest peak of energy loss can lie far higher. Over 8 eV ε₁ often grazes zero, so the plasmon can be many eV wide, and another zero could have counted. Its energy hasn't been tested against measurement.", "The remaining notes are on the crystal's structure and ground state.", "A real form can lie above another if it is made at high pressure or temperature. DFT can also misrank two forms, as r²SCAN puts rutile above anatase, and hcp Co above bcc."], "caution": "The crystal's structure or ground state is in some doubt; see the notes after the results.", "structure": {"cell": {"a": 6.752}, "sites": [["Y", "4a", 0, 0, 0], ["Pd", "8c", 0.25, 0.25, 0.25], ["Sn", "4b", 0.5, 0.5, 0.5]], "relaxed_in": "r²SCAN", "starting_structure": "a measured one from the Crystallography Open Database"}, "values": {"unscreened_plasma_energy_of_free_electrons_eV": 4.56, "lowest_plasmon_eV": 12.77, "interband_onset_eV": null, "reflectance_percent": {"450 nm": 24, "550 nm": 55, "633 nm": 57, "650 nm": 58}, "permittivity_at_633_nm": {"ε1": -5.5, "ε2": 13}, "dip_in_reflectance": {"wavelength_nm": 450, "reflectance_percent": 23}, "interband_ε2": {"0.5 eV": 43, "0.75 eV": 37, "1 eV": 19, "1.25 eV": 26, "1.5 eV": 25, "2 eV": 13, "3 eV": 8.2, "5 eV": 10}, "plasmonic_quality_−ε1/ε2_at_633_nm": 0.42, "colour_CIELAB": {"L*": 78, "a*": -5, "b*": 31, "C*": 31}, "sunlight_absorbed_by_an_opaque_piece_percent": 44, "daylight_through_a_10_nm_film_percent": 42, "absorption_of_a_small_sphere_in_water_um2_per_um3": {"400 to 700 nm": 24, "700 to 1350 nm": 6.1}, "mean_interband_ε2_from_800_to_2500_nm": 29}, "ground_state": {"method": "r²SCAN", "program": "dft", "energy_above_hull_meV_per_atom": 27, "magnetic_order": "none"}, "notes_on_the_results": {"notes": ["The mean ε₁ first rises through zero at 1.15 eV, but with an ε₂ of 18 that is too damped to count as a plasmon. The lowest zero that is sharp, or has little loss, is the plasmon at 12.77 eV.", "Up to 8 eV, the mean ε₂ of the transitions between bands has local peaks of 31 at 1.4 eV, 12 at 4.8 eV and 9.5 at 6.5 eV. It is already over 1 at 0.3 eV, the lowest energy that is looked at, so no onset is given. A clear window, in which it stays under 1 just above the plasmon, is looked for only where the plasmon lies under 5 eV.", "Between 0.5 and 5 eV, a small sphere of it in water absorbs with its most prominent peak at 2.48 eV, where its cross-section for each volume is 42 μm² per μm³ and ε is −1.7 + 5.8i. The sphere's plasmon needs ε₁ near −3.5 and a small ε₂.", "The remaining notes are on the crystal's structure and ground state.", "The crystal lies 27 meV per atom above another structure of this formula, one built by analogy with a form of YPt₂Sn, in space group P6_3/mmc."]}, "run_times": {"this_property": ["r²SCAN single point with independent-particle optics (4 atoms, 9×9×9 k-mesh, 38 empty bands): 59 s on 4 vCPUs (AMD EPYC)."]}}